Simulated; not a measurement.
{"formula": "KBaAsO4", "space_group": "Pnma", "property": "lattice thermal conductivity", "of": {"temperature_K": 300}, "method": {"name": "the phonons' Boltzmann equation by relaxation times, with three-phonon and isotope scattering, and wave-like tunnelling between branches, on forces from r²SCAN", "program": "The DFT code and phono3py 4.13, with our own scripts for the force constants", "known_error": "In our tests near 300 K, some in PBEsol, crystals that were too anharmonic for this method or had imaginary modes came out at 0.3 to 4 times the measured value."}, "notes": ["The crystal is taken as perfectly ordered, and any mixing of its elements on one kind of site, as in a solid solution, would usually lower the conductivity, and greatly if their masses differ widely.", "An element's sites are numbered in the order in which the structure lists them.", "Wavevectors q are in the reciprocal axes of the conventional cell.", "The remaining notes are on the crystal's structure and ground state.", "The gap in r²SCAN is typically 20 to 30% too narrow, by our tests."], "caution": "Some of these results are doubtful; see the notes after them.", "values": {"conductivity_W_per_m_K": null}, "structure": {"cell": {"a": 7.787, "b": 5.875, "c": 10.334}, "sites": [["K", "4c", 0.1635, 0.25, 0.0796], ["Ba", "4c", 0.4947, 0.25, 0.8021], ["As", "4c", 0.229, 0.25, 0.4184], ["O", "4c", 0.0116, 0.25, 0.4224], ["O", "4c", 0.3087, 0.25, 0.5716], ["O", "8d", 0.2022, 0.5131, 0.8413]], "relaxed_in": "r²SCAN", "starting_structure": "a calculated one from the Materials Project"}, "ground_state": {"method": "r²SCAN", "program": "dft", "energy_above_hull_meV_per_atom": 0, "magnetic_order": "none"}, "notes_on_the_results": {"notes": ["The conductivity isn't settled, since the fitted force constants give imaginary phonons, among them one of 11i cm⁻¹ at Γ, moving the atoms mostly along b, with 49% of its kinetic energy on O (35% on O1 and 14% on O3), 33% on Ba and 10% on As, so the crystal may be unstable at 0 K in this method, though the error from the fit or the k-points can be as large in a soft mode.", "With the imaginary modes simply left out, phono3py gives 0.88 W/(m K) at 300 K, as a mean over directions, with principal values from 0.73 to 1.1. That is by relaxation times and tunnelling, and without four-phonon scattering. It may be far off, and counts as no value. In our test in DFT, five real crystals with modes of up to 110i cm⁻¹ came out at 0.3 to 1.9 times their measured conductivities.", "Its harmonic spectrum, by frozen waves, leaves it unsettled whether any mode is imaginary. The lowest came out at 11i cm⁻¹ at q = (1/5, 0, 0)."]}, "run_times": {"this_property": ["Drawing of randomly displaced supercells: 2 s on 4 vCPUs (AMD EPYC).", "r²SCAN single point, 50 runs: from 9 s (84 atoms, 3 k-points) to 43 s (140 atoms, 6 k-points) on 16 vCPUs (AMD EPYC), summing to 16 min.", "r²SCAN single point, 4 runs (84 atoms, 2 k-points): 24 to 25 s each on 4 vCPUs (AMD EPYC), summing to 97 s.", "r²SCAN DFPT permittivity and Born charges with their ground state (28 atoms, 24 k-points, further k-points of its own for the field's response): 25 s on 16 vCPUs (AMD EPYC).", "phono3py, harmonic phonons, after a fit of force constants to given forces (28 atoms, 175 q-points): 80 s on 16 vCPUs (AMD EPYC).", "phono3py, phonon Boltzmann transport by relaxation times with three-phonon scattering, after a fit of force constants to given forces (28 atoms, 175 q-points): 2.8 min on 16 vCPUs (AMD EPYC).", "Together these used 5.5 vCPU-hours."]}}